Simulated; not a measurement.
{"formula": "ScAlCr2S6", "space_group": "R3", "property": "orbital make-up of the electronic states", "method": {"name": "r²SCAN, with Löwdin's projections of the states", "program": "our DFT code", "known_error": "In our tests on 61 crystals, our DFT code and VASP agreed within 0.05 eV on a centre and 1 point on a share nine times in ten, but another choice of orbitals often changes a share by 10 to 60% of itself, and typically moves a centre by 0.1 eV, or by 0.3 for an early metal's d and 0.7 for a metal's p."}, "notes": ["Our DFT code projects the states on free atoms' orbitals, made orthogonal by Löwdin's method, and our own script averages over energy, so counts and shares are approximate.", "A shell's centre is the mean energy of the middle 80% of its filled states, over all its element's atoms, and its marks are the means around their 10% and 90% points. Its count includes its share of the bonds, so a formally empty shell has one too.", "Energies are from the valence-band top, and states are counted down to −17 eV. A shell may have gaps between its marks, so its centre is a mean and needn't be a level. Weight in a distant band can pull a mark far out, and the centre too.", "The shares of the highest filled and the lowest empty state are means over any states that are degenerate with them. Those within 0.3 eV can differ, since a flatter band nearby can outweigh that state.", "The rest of the states lies in shells that aren't named, such as most elements' outer s, or in no orbital, as between the atoms. Most metals' empty p shells aren't projected on, so their neighbours' counts and shares take in part of that weight.", "The d shell of Sc is wide enough to take in part of the neighbours' states, so its weight in the filled states can be too high.", "The remaining notes are on the crystal's structure and ground state.", "r²SCAN can choose the wrong magnetic order, or give one to a crystal that really has none."], "caution": "The crystal's structure or ground state is in some doubt; see the notes after the results.", "structure": {"cell": {"a": 6.132, "c": 16.691}, "sites": [["Sc", "3a", 0, 0, 0], ["Al", "3a", 0, 0, 0.4987], ["Cr", "3a", 0, 0, 0.3075], ["Cr", "3a", 0, 0, 0.8091], ["S", "9b", 0.003, 0.3189, 0.8997], ["S", "9b", 0.0173, 0.7076, 0.4049]], "relaxed_in": "r²SCAN", "starting_structure": "a calculated one from the Alexandria database"}, "values": {"filled_shells": {"Sc 3d": {"electrons_per_atom": 1.6, "centre_eV": null, "lower_mark_eV": null, "upper_mark_eV": -1.1}, "Al 3p": {"electrons_per_atom": 1.7, "centre_eV": null, "lower_mark_eV": null, "upper_mark_eV": -2.1}, "Cr 3d": {"electrons_per_atom": 4.7, "centre_eV": -2.23, "lower_mark_eV": -5.1, "upper_mark_eV": -0.8}, "S 3p": {"electrons_per_atom": 4.7, "centre_eV": -2.79, "lower_mark_eV": -5.1, "upper_mark_eV": -0.8}}, "shares_within_0.3_eV_of_the_valence_band_top_percent": {"S 3p": 70, "Cr 3d": 24, "Sc 3d": 2, "Al 3p": 1, "the rest": 4}, "shares_within_0.3_eV_of_the_conduction_band_bottom_percent": {"Cr 3d": 60, "S 3p": 25, "Sc 3d": 4, "Al 3p": 1, "the rest": 10}, "shares_of_the_highest_filled_state_percent": {"S 3p": 91, "Cr 3d": 4, "Sc 3d": 1, "the rest": 4}, "shares_of_the_lowest_empty_state_percent": {"Cr 3d": 67, "S 3p": 18, "Sc 3d": 3, "Al 3p": 1, "the rest": 11}, "other_spins_edge_below_the_valence_band_top_eV": 0.16, "other_spins_edge_above_the_conduction_band_bottom_eV": 0.53, "top_and_bottom_have_opposite_spins": false}, "ground_state": {"method": "r²SCAN", "program": "our DFT code", "energy_above_hull_meV_per_atom": 68, "magnetic_order": "ferromagnetic"}, "notes_on_the_results": {"notes": ["Part of Sc 3d lies far down, among the s bands, which pull its lower mark down to −10.0 eV, and can pull its centre too, which comes out at −3.20 eV, so neither is given as a value.", "Part of Al 3p lies far down, among the s bands, which pull its lower mark down to −13.0 eV, and can pull its centre too, which comes out at −7.66 eV, so neither is given as a value.", "The remaining notes are on the crystal's structure and ground state.", "Without a U, the gap in r²SCAN of a compound with moments on an open d shell can be several times too narrow."]}, "run_times": {"this_property": ["Our DFT code, r²SCAN single point with density of states (10 atoms, 5×5×5 k-mesh, 11×11×11 k-mesh for the density of states, spin-polarised): 48 s on 16 vCPUs (AMD EPYC)."]}}